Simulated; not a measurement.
{"series": "dissociative adsorption, as the site's atoms change (reaction: SiHCl₃(g) → SiCl₃* + H*; crystal: Si; face: (001)-2×1; cover of the other sites: H; site: the two atoms of one dimer)", "what_changes": "the site's atoms", "about": "These values are gathered from the members' own records, and the series may have further members that aren't given here. A pair of members is compared in the methods that have both. The methods disagree on it if two put it in opposite orders, each by more than any stated margin, and it's otherwise too close to tell if one is within that margin. Signs are counted likewise. A percentage is null where the mean size is within the margin. Agreement between methods doesn't show that they're right.", "quantities": [{"quantity": "the barrier from the lowest earlier minimum on the surface to the saddle, in eV", "methods_and_checks": [{"for": ["at the two atoms of one dimer (bare Ge and bare Ge)", "at the two atoms of one dimer (bare Si and bare Ge)"], "about": "Plane-wave PAW DFT on slabs in the DFT code, with no zero-point terms. A learned potential proposed the structures, r²SCAN+rVV10 converged them, and any other method is a single point on those. This sort of step missed our check against measurements. Against 3 measured activation energies of hydrides' and HCl's sticking on Si(001) and Ge(001), with zero-point terms added and the lowest of our mechanisms for each, r²SCAN+rVV10 was off by 0.33 eV on average (98% of their mean size), and too low in each. On the same structures the error was 0.26 eV (77%) in HSE06-D3(BJ), 0.21 eV (62%) in rev-vdW-DF2, 0.19 eV (57%) in RPBE. An apparent activation energy of sticking is only a rough measure of the saddle's energy from the gas. RPBE has no dispersion term, so can put a state that dispersion binds, as it does a large adsorbed molecule, far too high. The methods' agreement is therefore also counted without it."}, {"for": ["at the two atoms of one dimer (bare Si and bare Si)"], "about": "Plane-wave PAW DFT on slabs in the DFT code, with no zero-point terms. A learned potential proposed the structures, r²SCAN+rVV10 converged them, and any other method is a single point on those. This sort of step missed our check against measurements. Against 3 measured activation energies of hydrides' and HCl's sticking on Si(001) and Ge(001), with zero-point terms added and the lowest of our mechanisms for each, r²SCAN+rVV10 was off by 0.33 eV on average (98% of their mean size), and too low in each. On the same structures the error was 0.26 eV (77%) in HSE06-D3(BJ), 0.21 eV (62%) in rev-vdW-DF2, 0.19 eV (57%) in RPBE. An apparent activation energy of sticking is only a rough measure of the saddle's energy from the gas. RPBE has no dispersion term, so can put a state that dispersion binds, as it does a large adsorbed molecule, far too high. The methods' agreement is therefore also counted without it. A value “on a cluster” is a hybrid's on the slab, corrected to the named method on a cluster that is cut from it, and so isn't independent of that hybrid's."}], "members": [{"member": "at the two atoms of one dimer (bare Ge and bare Ge)", "r²SCAN+rVV10": 0.51, "HSE06-D3(BJ)": 0.57, "rev-vdW-DF2": 0.59, "RPBE": 0.55, "ωB97M-V": 0.68}, {"member": "at the two atoms of one dimer (bare Si and bare Ge)", "note": "Its reaction energy is for the product in which SiCl₃ goes to the Ge atom and H to the Si atom, and its other values are for a path on which SiCl₃ goes to the Si atom and H to the Ge atom.", "r²SCAN+rVV10": 0.62, "HSE06-D3(BJ)": 0.58, "rev-vdW-DF2": 0.68, "RPBE": 0.81, "ωB97M-V": 0.79}, {"member": "at the two atoms of one dimer (bare Si and bare Si)", "r²SCAN+rVV10": 0.32, "HSE06-D3(BJ)": 0.29, "rev-vdW-DF2": 0.36, "RPBE": 0.53, "ωB97M-V on a cluster": 0.44}], "agreement": {"margin": 0.03, "all methods but RPBE and ωB97M-V on a cluster": {"on_each_member's_sign": {"agree": 3, "disagree": 0}, "on_each_pair's_order": {"agree": 2, "disagree": 0, "too_close_to_tell": 1}}, "all methods": {"on_each_member's_sign": {"agree": 3, "disagree": 0}, "on_each_pair's_order": {"agree": 1, "disagree": 0, "too_close_to_tell": 2}}, "HSE06-D3(BJ) against r²SCAN+rVV10": {"on_each_member's_sign": {"agree": 3, "disagree": 0}, "on_each_pair's_order": {"agree": 2, "disagree": 0, "too_close_to_tell": 1}, "mean_difference": -0.00333, "mean_absolute_difference_as_percent_of_the_mean_size": 9.0, "mean_absolute_difference_in_changes_between_members_as_percent_of_their_mean_size": 33.3}, "rev-vdW-DF2 against r²SCAN+rVV10": {"on_each_member's_sign": {"agree": 3, "disagree": 0}, "on_each_pair's_order": {"agree": 3, "disagree": 0}, "mean_difference": 0.06, "mean_absolute_difference_as_percent_of_the_mean_size": 12.4, "mean_absolute_difference_in_changes_between_members_as_percent_of_their_mean_size": 13.3}, "ωB97M-V against r²SCAN+rVV10": {"on_each_member's_sign": {"agree": 2, "disagree": 0}, "on_each_pair's_order": {"agree": 1, "disagree": 0}, "mean_difference": 0.17, "mean_absolute_difference_as_percent_of_the_mean_size": 30.1, "mean_absolute_difference_in_changes_between_members_as_percent_of_their_mean_size": 0.0}, "RPBE against r²SCAN+rVV10": {"on_each_member's_sign": {"agree": 3, "disagree": 0}, "on_each_pair's_order": {"agree": 2, "disagree": 0, "too_close_to_tell": 1}, "mean_difference": 0.147, "mean_absolute_difference_as_percent_of_the_mean_size": 30.3, "mean_absolute_difference_in_changes_between_members_as_percent_of_their_mean_size": 56.7}}}, {"quantity": "the largest rise on the whole way from the reactants to the products, any desorption included, in eV", "methods_and_checks": [{"for": ["at the two atoms of one dimer (bare Ge and bare Ge)", "at the two atoms of one dimer (bare Si and bare Ge)"], "about": "Plane-wave PAW DFT on slabs in the DFT code, with no zero-point terms. A learned potential proposed the structures, r²SCAN+rVV10 converged them, and any other method is a single point on those. This sort of step missed our check against measurements. Against 3 measured activation energies of hydrides' and HCl's sticking on Si(001) and Ge(001), with zero-point terms added and the lowest of our mechanisms for each, r²SCAN+rVV10 was off by 0.33 eV on average (98% of their mean size), and too low in each. On the same structures the error was 0.26 eV (77%) in HSE06-D3(BJ), 0.21 eV (62%) in rev-vdW-DF2, 0.19 eV (57%) in RPBE. An apparent activation energy of sticking is only a rough measure of the saddle's energy from the gas. RPBE has no dispersion term, so can put a state that dispersion binds, as it does a large adsorbed molecule, far too high. The methods' agreement is therefore also counted without it."}, {"for": ["at the two atoms of one dimer (bare Si and bare Si)"], "about": "Plane-wave PAW DFT on slabs in the DFT code, with no zero-point terms. A learned potential proposed the structures, r²SCAN+rVV10 converged them, and any other method is a single point on those. This sort of step missed our check against measurements. Against 3 measured activation energies of hydrides' and HCl's sticking on Si(001) and Ge(001), with zero-point terms added and the lowest of our mechanisms for each, r²SCAN+rVV10 was off by 0.33 eV on average (98% of their mean size), and too low in each. On the same structures the error was 0.26 eV (77%) in HSE06-D3(BJ), 0.21 eV (62%) in rev-vdW-DF2, 0.19 eV (57%) in RPBE. An apparent activation energy of sticking is only a rough measure of the saddle's energy from the gas. RPBE has no dispersion term, so can put a state that dispersion binds, as it does a large adsorbed molecule, far too high. The methods' agreement is therefore also counted without it. A value “on a cluster” is a hybrid's on the slab, corrected to the named method on a cluster that is cut from it, and so isn't independent of that hybrid's."}], "members": [{"member": "at the two atoms of one dimer (bare Ge and bare Ge)", "r²SCAN+rVV10": 0.51, "HSE06-D3(BJ)": 0.57, "rev-vdW-DF2": 0.59, "RPBE": 0.91, "ωB97M-V": 0.68}, {"member": "at the two atoms of one dimer (bare Si and bare Ge)", "note": "Its reaction energy is for the product in which SiCl₃ goes to the Ge atom and H to the Si atom, and its other values are for a path on which SiCl₃ goes to the Si atom and H to the Ge atom.", "r²SCAN+rVV10": 0.62, "HSE06-D3(BJ)": 0.58, "rev-vdW-DF2": 0.68, "RPBE": 0.96, "ωB97M-V": 0.79}, {"member": "at the two atoms of one dimer (bare Si and bare Si)", "r²SCAN+rVV10": 0.32, "HSE06-D3(BJ)": 0.29, "rev-vdW-DF2": 0.36, "RPBE": 0.68, "ωB97M-V on a cluster": 0.44}], "agreement": {"margin": 0.03, "all methods but RPBE and ωB97M-V on a cluster": {"on_each_member's_sign": {"agree": 3, "disagree": 0}, "on_each_pair's_order": {"agree": 2, "disagree": 0, "too_close_to_tell": 1}}, "all methods": {"on_each_member's_sign": {"agree": 3, "disagree": 0}, "on_each_pair's_order": {"agree": 2, "disagree": 0, "too_close_to_tell": 1}}, "HSE06-D3(BJ) against r²SCAN+rVV10": {"on_each_member's_sign": {"agree": 3, "disagree": 0}, "on_each_pair's_order": {"agree": 2, "disagree": 0, "too_close_to_tell": 1}, "mean_difference": -0.00333, "mean_absolute_difference_as_percent_of_the_mean_size": 9.0, "mean_absolute_difference_in_changes_between_members_as_percent_of_their_mean_size": 33.3}, "rev-vdW-DF2 against r²SCAN+rVV10": {"on_each_member's_sign": {"agree": 3, "disagree": 0}, "on_each_pair's_order": {"agree": 3, "disagree": 0}, "mean_difference": 0.06, "mean_absolute_difference_as_percent_of_the_mean_size": 12.4, "mean_absolute_difference_in_changes_between_members_as_percent_of_their_mean_size": 13.3}, "ωB97M-V against r²SCAN+rVV10": {"on_each_member's_sign": {"agree": 2, "disagree": 0}, "on_each_pair's_order": {"agree": 1, "disagree": 0}, "mean_difference": 0.17, "mean_absolute_difference_as_percent_of_the_mean_size": 30.1, "mean_absolute_difference_in_changes_between_members_as_percent_of_their_mean_size": 0.0}, "RPBE against r²SCAN+rVV10": {"on_each_member's_sign": {"agree": 3, "disagree": 0}, "on_each_pair's_order": {"agree": 3, "disagree": 0}, "mean_difference": 0.367, "mean_absolute_difference_as_percent_of_the_mean_size": 75.9, "mean_absolute_difference_in_changes_between_members_as_percent_of_their_mean_size": 20.0}}}, {"quantity": "the saddle's energy from the gas, in eV", "methods_and_checks": [{"for": ["at the two atoms of one dimer (bare Ge and bare Ge)", "at the two atoms of one dimer (bare Si and bare Ge)"], "about": "Plane-wave PAW DFT on slabs in the DFT code, with no zero-point terms. A learned potential proposed the structures, r²SCAN+rVV10 converged them, and any other method is a single point on those. This sort of step missed our check against measurements. Against 3 measured activation energies of hydrides' and HCl's sticking on Si(001) and Ge(001), with zero-point terms added and the lowest of our mechanisms for each, r²SCAN+rVV10 was off by 0.33 eV on average (98% of their mean size), and too low in each. On the same structures the error was 0.26 eV (77%) in HSE06-D3(BJ), 0.21 eV (62%) in rev-vdW-DF2, 0.19 eV (57%) in RPBE. An apparent activation energy of sticking is only a rough measure of the saddle's energy from the gas. RPBE has no dispersion term, so can put a state that dispersion binds, as it does a large adsorbed molecule, far too high. The methods' agreement is therefore also counted without it."}, {"for": ["at the two atoms of one dimer (bare Si and bare Si)"], "about": "Plane-wave PAW DFT on slabs in the DFT code, with no zero-point terms. A learned potential proposed the structures, r²SCAN+rVV10 converged them, and any other method is a single point on those. This sort of step missed our check against measurements. Against 3 measured activation energies of hydrides' and HCl's sticking on Si(001) and Ge(001), with zero-point terms added and the lowest of our mechanisms for each, r²SCAN+rVV10 was off by 0.33 eV on average (98% of their mean size), and too low in each. On the same structures the error was 0.26 eV (77%) in HSE06-D3(BJ), 0.21 eV (62%) in rev-vdW-DF2, 0.19 eV (57%) in RPBE. An apparent activation energy of sticking is only a rough measure of the saddle's energy from the gas. RPBE has no dispersion term, so can put a state that dispersion binds, as it does a large adsorbed molecule, far too high. The methods' agreement is therefore also counted without it. A value “on a cluster” is a hybrid's on the slab, corrected to the named method on a cluster that is cut from it, and so isn't independent of that hybrid's."}], "members": [{"member": "at the two atoms of one dimer (bare Ge and bare Ge)", "r²SCAN+rVV10": 0.16, "HSE06-D3(BJ)": 0.03, "rev-vdW-DF2": 0.23, "RPBE": 0.91, "ωB97M-V": 0.24}, {"member": "at the two atoms of one dimer (bare Si and bare Ge)", "note": "Its reaction energy is for the product in which SiCl₃ goes to the Ge atom and H to the Si atom, and its other values are for a path on which SiCl₃ goes to the Si atom and H to the Ge atom.", "r²SCAN+rVV10": 0.23, "HSE06-D3(BJ)": 0.05, "rev-vdW-DF2": 0.29, "RPBE": 0.96, "ωB97M-V": 0.26}, {"member": "at the two atoms of one dimer (bare Si and bare Si)", "r²SCAN+rVV10": -0.04, "HSE06-D3(BJ)": -0.23, "rev-vdW-DF2": -0.01, "RPBE": 0.68, "ωB97M-V on a cluster": -0.05}], "agreement": {"margin": 0.03, "all methods but RPBE and ωB97M-V on a cluster": {"on_each_member's_sign": {"agree": 1, "disagree": 0, "too_close_to_tell": 2}, "on_each_pair's_order": {"agree": 2, "disagree": 0, "too_close_to_tell": 1}}, "all methods": {"on_each_member's_sign": {"agree": 1, "disagree": 1, "too_close_to_tell": 1}, "on_each_pair's_order": {"agree": 2, "disagree": 0, "too_close_to_tell": 1}}, "HSE06-D3(BJ) against r²SCAN+rVV10": {"on_each_member's_sign": {"agree": 2, "disagree": 0, "too_close_to_tell": 1}, "on_each_pair's_order": {"agree": 2, "disagree": 0, "too_close_to_tell": 1}, "mean_difference": -0.167, "mean_absolute_difference_as_percent_of_the_mean_size": 116.3, "mean_absolute_difference_in_changes_between_members_as_percent_of_their_mean_size": 22.2}, "rev-vdW-DF2 against r²SCAN+rVV10": {"on_each_member's_sign": {"agree": 2, "disagree": 0, "too_close_to_tell": 1}, "on_each_pair's_order": {"agree": 3, "disagree": 0}, "mean_difference": 0.0533, "mean_absolute_difference_as_percent_of_the_mean_size": 37.2, "mean_absolute_difference_in_changes_between_members_as_percent_of_their_mean_size": 14.8}, "ωB97M-V against r²SCAN+rVV10": {"on_each_member's_sign": {"agree": 2, "disagree": 0}, "on_each_pair's_order": {"agree": 0, "disagree": 0, "too_close_to_tell": 1}, "mean_difference": 0.055, "mean_absolute_difference_as_percent_of_the_mean_size": 28.2, "mean_absolute_difference_in_changes_between_members_as_percent_of_their_mean_size": 71.4}, "RPBE against r²SCAN+rVV10": {"on_each_member's_sign": {"agree": 2, "disagree": 1}, "on_each_pair's_order": {"agree": 3, "disagree": 0}, "mean_difference": 0.733, "mean_absolute_difference_as_percent_of_the_mean_size": 511.6, "mean_absolute_difference_in_changes_between_members_as_percent_of_their_mean_size": 11.1}}}, {"quantity": "the adsorption energy, in eV", "methods_and_checks": [{"for": ["at the two atoms of one dimer (bare Ge and bare Ge)", "at the two atoms of one dimer (bare Si and bare Ge)"], "about": "Plane-wave PAW DFT on slabs in the DFT code, with no zero-point terms. A learned potential proposed the structures, r²SCAN+rVV10 converged them, and any other method is a single point on those. This sort of step missed our check against measurements. Against 3 measured activation energies of hydrides' and HCl's sticking on Si(001) and Ge(001), with zero-point terms added and the lowest of our mechanisms for each, r²SCAN+rVV10 was off by 0.33 eV on average (98% of their mean size), and too low in each. On the same structures the error was 0.26 eV (77%) in HSE06-D3(BJ), 0.21 eV (62%) in rev-vdW-DF2, 0.19 eV (57%) in RPBE. An apparent activation energy of sticking is only a rough measure of the saddle's energy from the gas. RPBE has no dispersion term, so can put a state that dispersion binds, as it does a large adsorbed molecule, far too high. The methods' agreement is therefore also counted without it."}, {"for": ["at the two atoms of one dimer (bare Si and bare Si)"], "about": "Plane-wave PAW DFT on slabs in the DFT code, with no zero-point terms. A learned potential proposed the structures, r²SCAN+rVV10 converged them, and any other method is a single point on those. This sort of step missed our check against measurements. Against 3 measured activation energies of hydrides' and HCl's sticking on Si(001) and Ge(001), with zero-point terms added and the lowest of our mechanisms for each, r²SCAN+rVV10 was off by 0.33 eV on average (98% of their mean size), and too low in each. On the same structures the error was 0.26 eV (77%) in HSE06-D3(BJ), 0.21 eV (62%) in rev-vdW-DF2, 0.19 eV (57%) in RPBE. An apparent activation energy of sticking is only a rough measure of the saddle's energy from the gas. RPBE has no dispersion term, so can put a state that dispersion binds, as it does a large adsorbed molecule, far too high. The methods' agreement is therefore also counted without it. A value “on a cluster” is a hybrid's on the slab, corrected to the named method on a cluster that is cut from it, and so isn't independent of that hybrid's."}], "members": [{"member": "at the two atoms of one dimer (bare Ge and bare Ge)", "r²SCAN+rVV10": -0.35, "HSE06-D3(BJ)": -0.54, "rev-vdW-DF2": -0.35, "RPBE": 0.36, "ωB97M-V": -0.45}, {"member": "at the two atoms of one dimer (bare Si and bare Ge)", "note": "Its reaction energy is for the product in which SiCl₃ goes to the Ge atom and H to the Si atom, and its other values are for a path on which SiCl₃ goes to the Si atom and H to the Ge atom.", "r²SCAN+rVV10": -0.39, "HSE06-D3(BJ)": -0.54, "rev-vdW-DF2": -0.39, "RPBE": 0.15, "ωB97M-V": -0.53}, {"member": "at the two atoms of one dimer (bare Si and bare Si)", "r²SCAN+rVV10": -0.36, "HSE06-D3(BJ)": -0.52, "rev-vdW-DF2": -0.37, "RPBE": 0.15, "ωB97M-V on a cluster": -0.5}], "agreement": {"margin": 0.03, "all methods but RPBE and ωB97M-V on a cluster": {"on_each_member's_sign": {"agree": 3, "disagree": 0}, "on_each_pair's_order": {"agree": 0, "disagree": 0, "too_close_to_tell": 3}}, "all methods": {"on_each_member's_sign": {"agree": 0, "disagree": 3}, "on_each_pair's_order": {"agree": 0, "disagree": 0, "too_close_to_tell": 3}}, "HSE06-D3(BJ) against r²SCAN+rVV10": {"on_each_member's_sign": {"agree": 3, "disagree": 0}, "on_each_pair's_order": {"agree": 0, "disagree": 0, "too_close_to_tell": 3}, "mean_difference": -0.167, "mean_absolute_difference_as_percent_of_the_mean_size": 45.5, "mean_absolute_difference_in_changes_between_members_as_percent_of_their_mean_size": null}, "rev-vdW-DF2 against r²SCAN+rVV10": {"on_each_member's_sign": {"agree": 3, "disagree": 0}, "on_each_pair's_order": {"agree": 1, "disagree": 0, "too_close_to_tell": 2}, "mean_difference": -0.00333, "mean_absolute_difference_as_percent_of_the_mean_size": 0.9, "mean_absolute_difference_in_changes_between_members_as_percent_of_their_mean_size": null}, "ωB97M-V against r²SCAN+rVV10": {"on_each_member's_sign": {"agree": 2, "disagree": 0}, "on_each_pair's_order": {"agree": 1, "disagree": 0}, "mean_difference": -0.12, "mean_absolute_difference_as_percent_of_the_mean_size": 32.4, "mean_absolute_difference_in_changes_between_members_as_percent_of_their_mean_size": 100.0}, "RPBE against r²SCAN+rVV10": {"on_each_member's_sign": {"agree": 0, "disagree": 3}, "on_each_pair's_order": {"agree": 1, "disagree": 0, "too_close_to_tell": 2}, "mean_difference": 0.587, "mean_absolute_difference_as_percent_of_the_mean_size": 160.0, "mean_absolute_difference_in_changes_between_members_as_percent_of_their_mean_size": null}}}, {"quantity": "the reaction energy, in eV", "methods_and_checks": [{"for": ["at the two atoms of one dimer (bare Ge and bare Ge)", "at the two atoms of one dimer (bare Si and bare Ge)"], "about": "Plane-wave PAW DFT on slabs in the DFT code, with no zero-point terms. A learned potential proposed the structures, r²SCAN+rVV10 converged them, and any other method is a single point on those. This sort of step missed our check against measurements. Against 3 measured activation energies of hydrides' and HCl's sticking on Si(001) and Ge(001), with zero-point terms added and the lowest of our mechanisms for each, r²SCAN+rVV10 was off by 0.33 eV on average (98% of their mean size), and too low in each. On the same structures the error was 0.26 eV (77%) in HSE06-D3(BJ), 0.21 eV (62%) in rev-vdW-DF2, 0.19 eV (57%) in RPBE. An apparent activation energy of sticking is only a rough measure of the saddle's energy from the gas. RPBE has no dispersion term, so can put a state that dispersion binds, as it does a large adsorbed molecule, far too high. The methods' agreement is therefore also counted without it."}, {"for": ["at the two atoms of one dimer (bare Si and bare Si)"], "about": "Plane-wave PAW DFT on slabs in the DFT code, with no zero-point terms. A learned potential proposed the structures, r²SCAN+rVV10 converged them, and any other method is a single point on those. This sort of step missed our check against measurements. Against 3 measured activation energies of hydrides' and HCl's sticking on Si(001) and Ge(001), with zero-point terms added and the lowest of our mechanisms for each, r²SCAN+rVV10 was off by 0.33 eV on average (98% of their mean size), and too low in each. On the same structures the error was 0.26 eV (77%) in HSE06-D3(BJ), 0.21 eV (62%) in rev-vdW-DF2, 0.19 eV (57%) in RPBE. An apparent activation energy of sticking is only a rough measure of the saddle's energy from the gas. RPBE has no dispersion term, so can put a state that dispersion binds, as it does a large adsorbed molecule, far too high. The methods' agreement is therefore also counted without it. A value “on a cluster” is a hybrid's on the slab, corrected to the named method on a cluster that is cut from it, and so isn't independent of that hybrid's."}], "members": [{"member": "at the two atoms of one dimer (bare Ge and bare Ge)", "r²SCAN+rVV10": -2.0, "HSE06-D3(BJ)": -2.19, "rev-vdW-DF2": -1.7, "RPBE": -0.93, "ωB97M-V": -2.17}, {"member": "at the two atoms of one dimer (bare Si and bare Ge)", "note": "Its reaction energy is for the product in which SiCl₃ goes to the Ge atom and H to the Si atom, and its other values are for a path on which SiCl₃ goes to the Si atom and H to the Ge atom.", "r²SCAN+rVV10": -2.31, "HSE06-D3(BJ)": -2.5, "rev-vdW-DF2": -2.06, "RPBE": -1.26, "ωB97M-V": -2.49}, {"member": "at the two atoms of one dimer (bare Si and bare Si)", "r²SCAN+rVV10": -2.56, "HSE06-D3(BJ)": -2.75, "rev-vdW-DF2": -2.38, "RPBE": -1.58, "ωB97M-V on a cluster": -2.68}], "agreement": {"margin": 0.03, "all methods but RPBE and ωB97M-V on a cluster": {"on_each_member's_sign": {"agree": 3, "disagree": 0}, "on_each_pair's_order": {"agree": 3, "disagree": 0}}, "all methods": {"on_each_member's_sign": {"agree": 3, "disagree": 0}, "on_each_pair's_order": {"agree": 3, "disagree": 0}}, "HSE06-D3(BJ) against r²SCAN+rVV10": {"on_each_member's_sign": {"agree": 3, "disagree": 0}, "on_each_pair's_order": {"agree": 3, "disagree": 0}, "mean_difference": -0.19, "mean_absolute_difference_as_percent_of_the_mean_size": 8.3, "mean_absolute_difference_in_changes_between_members_as_percent_of_their_mean_size": 0.0}, "rev-vdW-DF2 against r²SCAN+rVV10": {"on_each_member's_sign": {"agree": 3, "disagree": 0}, "on_each_pair's_order": {"agree": 3, "disagree": 0}, "mean_difference": 0.243, "mean_absolute_difference_as_percent_of_the_mean_size": 10.6, "mean_absolute_difference_in_changes_between_members_as_percent_of_their_mean_size": 21.4}, "ωB97M-V against r²SCAN+rVV10": {"on_each_member's_sign": {"agree": 2, "disagree": 0}, "on_each_pair's_order": {"agree": 1, "disagree": 0}, "mean_difference": -0.175, "mean_absolute_difference_as_percent_of_the_mean_size": 8.1, "mean_absolute_difference_in_changes_between_members_as_percent_of_their_mean_size": 3.2}, "RPBE against r²SCAN+rVV10": {"on_each_member's_sign": {"agree": 3, "disagree": 0}, "on_each_pair's_order": {"agree": 3, "disagree": 0}, "mean_difference": 1.03, "mean_absolute_difference_as_percent_of_the_mean_size": 45.1, "mean_absolute_difference_in_changes_between_members_as_percent_of_their_mean_size": 16.1}}}]}